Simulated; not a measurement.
{"conductor": "Ir (fcc)", "boundary": "Σ3 (111)[1-10] symmetric tilt boundary (the coherent twin)", "disorientation_deg": 60.0, "guest": "Si", "series": ["The resistance that guests add to the Σ3 (111)[1-10] symmetric tilt boundary of Ir (fcc)", "The resistance that Si adds to conductors' grain boundaries"], "method": "Landauer transmission at zero bias between two semi-infinite perfect crystals, from plane-wave PAW DFT in our DFT code, in r²SCAN, PBEsol, LAK (the meta-GGA of Lebeda, Aschebrock and Kümmel) and PBEsol+SOC (with spin–orbit coupling), all on one structure. The junction's potential comes from a slab of 69 atoms, with about 15 Å or more of each crystal, k-points that span 38 Å or more, a Gaussian smearing of 0.1 eV and no search for lower electronic states. Each crystal's potential comes from a bulk run of its own. The plane waves fade out smoothly around 570 eV in r²SCAN, 330 eV in PBEsol, 570 eV in LAK and 330 eV in PBEsol+SOC. The conductance per area, G, is averaged over the electrons' energies at 300 K, with the atoms at rest, and is summed over 1,090 inequivalent k-points in r²SCAN, which the program refined. With G₁ and G₂ the perfect crystals' ballistic conductances, the specific resistance is 1/G − (1/G₁ + 1/G₂)/2, a formula that takes the arriving electrons' directions to be randomised. 1 fΩ m² is 10⁻¹⁵ Ω m². Those sizes and methods are of the cell with 5.21 guests per nm². The clean boundary has the same cutoffs, in its own repeat.", "structure_found_by": "The clean boundary is flat, ordered and at 0 K. 3,887 trials on interatomic potentials, ranked by the learned potential PET-MAD, proposed its forms. r²SCAN relaxed the best in a periodic bicrystal, whose boundaries are about 13 Å apart, and this is the lowest that ended soundly, or the simplest that ties with it. It was then set between two perfect crystals at r²SCAN's lattice, which were held at the offset of that bicrystal's grains, and r²SCAN relaxed the 20 Å between them again, in a slab with about 7 Å or more of each. At 1.3 guests per nm², a learned potential proposed the guest's sites, r²SCAN relaxed 3 of them, and the lowest sound one was taken. Each denser cell starts from that site in a smaller repeat, with no new search, so it needn't be the lowest form at its coverage, and whether it would form wasn't calculated. Every cell was relaxed as a bicrystal with guests at one of its two boundaries, whose grains could part and slide, and then between perfect crystals as the clean one was. The guests are an ordered array, and not a random one. The dilute guest had no moment over 0.1 μB, so no cell has spin.", "tests": "On 15 ordered grain boundaries in 11 conductors, 25 Å of each crystal in the slab changed the resistance by at most 0.5%. Relaxing a region about 10 Å thicker around each of those boundaries changed its resistance by at most 2%. As a second code, SIESTA with TBtrans repeated 200 of our smaller ordered boundaries in PBEsol, on the same structures and by the same formula. Of those, 95 had a guest, and 183 were drawn at random. It gave no result on 2 more. Our DFT code's whole resistance differed from SIESTA's by a median 1.3%, and by at most 20%. In seven null tests, in which the guest was the host's own atom in a shaken supercell, the resistance came within 1.5% of the clean boundary's, and our margin for a real change is twice that. Without the refined run, what the guests add in the main method moved by a median 0.2% of the clean boundary's resistance, and by at most 3%, in 51 cells of 19 cases. A null test at copper's coherent twin was then 3.6% off, so without that run the margin is 7% at a boundary that reflects under a tenth.", "lab_check": "We found no usable measurement of what a known amount of an impurity adds to a boundary's resistance. On elemental metals' clean boundaries this method missed its lab check, as in earlier studies, since real polycrystals resisted up to several times as much.", "the_dilute_site": {"about": "In r²SCAN, PBEsol and RPBE, on r²SCAN's structures, scaled to each method's lattice, at a fixed length and at 0 K. A negative energy favours the boundary over the guest's lowest site in the bulk. In 20 tests, twice the area moved such an energy by about 0.04 eV on average (3 to 6% of the mean size), and by 0.2 eV at most. The lab check above isn't of these energies.", "sort": "in place of Ir", "distance_from_the_boundary's_plane_A": 2.19, "segregation_energy_eV": {"r²SCAN": -0.13, "PBEsol": -0.12, "RPBE": -0.12}}, "by_coverage": [{"guests_per_nm2": 1.3, "guests'_spacing_along_their_rows_and_between_those_A": [9.4, 8.2], "doubts": ["Some of these results are doubtful; see the notes after them."], "results": {"r²SCAN": {"specific_resistance_fOhm_m2": 0.207, "conductance_per_fOhm_m2": 1.36, "perfect_crystal's_ballistic_conductance_per_fOhm_m2": 1.89, "percent_of_channels_reflected": 28.1, "program's_estimate_of_the_k_sum's_error_in_the_conductance_percent": 0.9}, "PBEsol": {"specific_resistance_fOhm_m2": 0.202, "conductance_per_fOhm_m2": 1.38, "perfect_crystal's_ballistic_conductance_per_fOhm_m2": 1.92, "percent_of_channels_reflected": 27.9, "program's_estimate_of_the_k_sum's_error_in_the_conductance_percent": 0.8}, "LAK": {"specific_resistance_fOhm_m2": 0.213, "conductance_per_fOhm_m2": 1.333, "perfect_crystal's_ballistic_conductance_per_fOhm_m2": 1.86, "percent_of_channels_reflected": 28.3, "program's_estimate_of_the_k_sum's_error_in_the_conductance_percent": 0.8}, "PBEsol+SOC": {"specific_resistance_fOhm_m2": 0.241, "conductance_per_fOhm_m2": 1.262, "perfect_crystal's_ballistic_conductance_per_fOhm_m2": 1.81, "percent_of_channels_reflected": 30.4, "program's_estimate_of_the_k_sum's_error_in_the_conductance_percent": 0.8}}, "clean_boundary's_specific_resistance_fOhm_m2": {"r²SCAN": 0.0979, "PBEsol": 0.0965, "LAK": 0.0996, "PBEsol+SOC": 0.138}, "added_resistance_fOhm_m2": {"r²SCAN": 0.109, "PBEsol": 0.106, "LAK": 0.113, "PBEsol+SOC": 0.104}, "added_as_percent_of_the_clean": {"r²SCAN": 111, "PBEsol": 110, "LAK": 113, "PBEsol+SOC": 75}, "agreement": "All 4 methods with a value have it raise the resistance, by 75% to 113%.", "in_r²SCAN": {"guest's_neighbours_within_1.25_times_its_shortest_bonds_A": {"Ir": [2.68, 2.68, 2.68, 2.69, 2.69, 2.69, 2.69, 2.69, 2.69, 2.71, 2.72, 2.72]}, "widening_over_the_clean_boundary_A": -0.01, "grains'_slide_from_the_start_A": 0.0, "largest_change_in_a_distance_under_3.5_A_from_the_start_A": 0.01, "guest's_Bader_charge_e": 1.03}, "notes_on_the_results": {"doubts": ["In r²SCAN and PBEsol and LAK and PBEsol+SOC this cell or the clean one lacks the second, refined self-consistent run, so their difference is less sure."]}}, {"guests_per_nm2": 3.12, "guests'_spacing_along_their_rows_and_between_those_A": [4.7, 6.8], "doubts": ["Some of these results are doubtful; see the notes after them."], "results": {"r²SCAN": {"specific_resistance_fOhm_m2": 0.403, "conductance_per_fOhm_m2": 1.072, "perfect_crystal's_ballistic_conductance_per_fOhm_m2": 1.89, "percent_of_channels_reflected": 43.2, "program's_estimate_of_the_k_sum's_error_in_the_conductance_percent": 1.0}, "PBEsol": {"specific_resistance_fOhm_m2": 0.388, "conductance_per_fOhm_m2": 1.097, "perfect_crystal's_ballistic_conductance_per_fOhm_m2": 1.91, "percent_of_channels_reflected": 42.6, "program's_estimate_of_the_k_sum's_error_in_the_conductance_percent": 1.0}, "LAK": {"specific_resistance_fOhm_m2": 0.419, "conductance_per_fOhm_m2": 1.044, "perfect_crystal's_ballistic_conductance_per_fOhm_m2": 1.86, "percent_of_channels_reflected": 43.7, "program's_estimate_of_the_k_sum's_error_in_the_conductance_percent": 0.9}, "PBEsol+SOC": {"specific_resistance_fOhm_m2": 0.414, "conductance_per_fOhm_m2": 1.036, "perfect_crystal's_ballistic_conductance_per_fOhm_m2": 1.81, "percent_of_channels_reflected": 42.9, "program's_estimate_of_the_k_sum's_error_in_the_conductance_percent": 0.8}}, "clean_boundary's_specific_resistance_fOhm_m2": {"r²SCAN": 0.0979, "PBEsol": 0.0965, "LAK": 0.0996, "PBEsol+SOC": 0.138}, "added_resistance_fOhm_m2": {"r²SCAN": 0.305, "PBEsol": 0.292, "LAK": 0.319, "PBEsol+SOC": 0.276}, "added_as_percent_of_the_clean": {"r²SCAN": 311, "PBEsol": 302, "LAK": 320, "PBEsol+SOC": 201}, "agreement": "All 4 methods with a value have it raise the resistance, by 201% to 320%.", "in_r²SCAN": {"guest's_neighbours_within_1.25_times_its_shortest_bonds_A": {"Ir": [2.66, 2.67, 2.67, 2.7, 2.7, 2.7, 2.7, 2.71, 2.71, 2.71, 2.72, 2.72]}, "widening_over_the_clean_boundary_A": -0.03, "grains'_slide_from_the_start_A": 0.0, "largest_change_in_a_distance_under_3.5_A_from_the_start_A": 0.05, "guest's_Bader_charge_e": 1.0}, "notes_on_the_results": {"doubts": ["In r²SCAN and PBEsol and LAK and PBEsol+SOC this cell or the clean one lacks the second, refined self-consistent run, so their difference is less sure."]}}, {"guests_per_nm2": 5.21, "guests'_spacing_along_their_rows_and_between_those_A": [4.7, 4.1], "doubts": ["Some of these results are doubtful; see the notes after them."], "results": {"r²SCAN": {"specific_resistance_fOhm_m2": 0.489, "conductance_per_fOhm_m2": 0.9832, "perfect_crystal's_ballistic_conductance_per_fOhm_m2": 1.89, "percent_of_channels_reflected": 48.1, "program's_estimate_of_the_k_sum's_error_in_the_conductance_percent": 0.7}, "PBEsol": {"specific_resistance_fOhm_m2": 0.469, "conductance_per_fOhm_m2": 1.009, "perfect_crystal's_ballistic_conductance_per_fOhm_m2": 1.92, "percent_of_channels_reflected": 47.4, "program's_estimate_of_the_k_sum's_error_in_the_conductance_percent": 0.7}, "LAK": {"specific_resistance_fOhm_m2": 0.513, "conductance_per_fOhm_m2": 0.9501, "perfect_crystal's_ballistic_conductance_per_fOhm_m2": 1.85, "percent_of_channels_reflected": 48.8, "program's_estimate_of_the_k_sum's_error_in_the_conductance_percent": 1.0}, "PBEsol+SOC": {"specific_resistance_fOhm_m2": 0.534, "conductance_per_fOhm_m2": 0.9228, "perfect_crystal's_ballistic_conductance_per_fOhm_m2": 1.82, "percent_of_channels_reflected": 49.2, "program's_estimate_of_the_k_sum's_error_in_the_conductance_percent": 0.7}}, "clean_boundary's_specific_resistance_fOhm_m2": {"r²SCAN": 0.0979, "PBEsol": 0.0965, "LAK": 0.0996, "PBEsol+SOC": 0.138}, "added_resistance_fOhm_m2": {"r²SCAN": 0.391, "PBEsol": 0.373, "LAK": 0.414, "PBEsol+SOC": 0.396}, "added_as_percent_of_the_clean": {"r²SCAN": 400, "PBEsol": 387, "LAK": 415, "PBEsol+SOC": 288}, "agreement": "All 4 methods with a value have it raise the resistance, by 288% to 415%.", "in_r²SCAN": {"guest's_neighbours_within_1.25_times_its_shortest_bonds_A": {"Ir": [2.64, 2.64, 2.64, 2.69, 2.69, 2.69, 2.72, 2.72, 2.72, 2.72, 2.72, 2.72]}, "widening_over_the_clean_boundary_A": -0.07, "grains'_slide_from_the_start_A": 0.0, "largest_change_in_a_distance_under_3.5_A_from_the_start_A": 0.05, "guest's_Bader_charge_e": 1.01}, "notes_on_the_results": {"doubts": ["In r²SCAN and PBEsol and LAK and PBEsol+SOC this cell or the clean one lacks the second, refined self-consistent run, so their difference is less sure."]}}], "the_boundary": {"about": "In r²SCAN, for the clean boundary in the periodic bicrystal. A bond joins atoms within 3.28 Å. An atom is disturbed if its neighbours lie, as a root mean square, over a tenth of the shortest bond from their places in either grain. So small an energy is sensitive to the k-points. ", "lattice_constants_A": [3.845, 3.845, 3.845], "energy_J_m2": 0.236, "excess_volume_A3_per_A2": 0.0, "repeat's_area_A2": 6.4, "the_boundary's_plane_is": "a mirror", "disturbed_atoms_per_nm2": 15.6, "net_bonds_missing_per_nm2": 0.0, "shortest_distances_A": {"bicrystal": {"Ir–Ir": 2.71}, "bulk": {"Ir–Ir": 2.72}}}, "structure_at_5.21_guests_per_nm2": {"guest's_place_among_the_atoms_between_counted_from_0": 11, "repeat_in_the_plane_A": [[4.0782, -2.3546, 0.0], [4.0782, 2.3546, 0.0]], "lower_crystal": {"fills_the_heights_below_A": 3.331, "vectors_A": [[1.3594, -2.3546, 0.0], [2.7188, 0.0, 0.0], [1.3594, -0.7849, 2.2199]], "atoms_A": [["Ir", 0.68, 1.178, 6.661]]}, "atoms_between_A": [["Ir", 3.398, -0.392, 4.43], ["Ir", 6.117, -0.392, 4.474], ["Ir", 0.679, -0.392, 4.43], ["Ir", 4.751, -1.18, 6.659], ["Ir", 3.403, 1.175, 6.659], ["Ir", 2.038, -1.17, 6.659], ["Ir", 2.037, 0.408, 8.903], ["Ir", 4.769, 0.386, 8.903], ["Ir", 7.462, 0.386, 8.903], ["Ir", 0.677, -0.391, 11.057], ["Ir", 3.395, -0.391, 11.057], ["Si", 6.114, -0.391, 11.096], ["Ir", 4.762, -1.17, 13.23], ["Ir", 3.387, 1.185, 13.229], ["Ir", 2.035, -1.184, 13.23], ["Ir", 6.114, -0.389, 15.469], ["Ir", 0.676, -0.389, 15.482], ["Ir", 3.395, -0.389, 15.482], ["Ir", 4.756, 0.396, 17.681], ["Ir", 2.036, 0.397, 17.681], ["Ir", 3.394, -1.959, 17.681], ["Ir", 4.756, -1.173, 19.906], ["Ir", 3.396, 1.181, 19.906], ["Ir", 2.037, -1.174, 19.906], ["Ir", 3.397, -0.389, 22.128], ["Ir", 0.678, -0.389, 22.128], ["Ir", 6.116, -0.389, 22.124]], "upper_crystal": {"fills_the_heights_above_A": 23.24, "vectors_A": [[-1.3594, 2.3546, 0.0], [-2.7188, 0.0, 0.0], [-1.3594, 0.7849, 2.2199]], "atoms_A": [["Ir", 0.679, 1.181, 19.911]]}}, "run_times": ["r²SCAN relaxation between two leads, in our DFT code, 2 runs (15 to 45 atoms): 10 to 117 s each on 16 vCPUs (AMD EPYC).", "r²SCAN relaxation of a bicrystal and its third vector, in our DFT code, 2 runs (144 atoms): 71 to 367 s each on 32 vCPUs (AMD EPYC 9755).", "r²SCAN relaxation between two leads, in our DFT code, 2 runs (75 to 180 atoms): 255 to 1,119 s each on 32 vCPUs (AMD EPYC 9755).", "r²SCAN transmission in our DFT code, 2 runs (115 to 276 atoms): 110 to 460 s each on one H100.", "PBEsol transmission in our DFT code, 2 runs (115 to 276 atoms): 85 to 527 s each on one H100.", "LAK transmission in our DFT code, 2 runs (115 to 276 atoms): 107 to 527 s each on one H100.", "PBEsol+SOC transmission in our DFT code, 4 runs (23 to 276 atoms): 32 to 2,915 s each on one H100.", "r²SCAN transmission in our DFT code, 2 runs (23 to 69 atoms): 168 to 2,349 s each on 16 vCPUs (Intel Xeon, Intel Xeon 6975P-C).", "PBEsol transmission in our DFT code, 2 runs (23 to 69 atoms): 119 to 831 s each on 16 vCPUs (AMD EPYC, Intel Xeon).", "LAK transmission in our DFT code, 2 runs (23 to 69 atoms): 182 to 2,009 s each on 16 vCPUs (AMD EPYC 9755, Intel Xeon 6975P-C).", "r²SCAN relaxation of a bicrystal and its third vector, in our DFT code, 4 runs (36 to 60 atoms): 13 to 289 s each on 16 vCPUs (AMD EPYC, Intel Xeon, Intel Xeon 6975P-C)."]}